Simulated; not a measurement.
{"formula": "AgHgAlF6", "space_group": "P-31c", "property": "effective masses", "method": {"name": "r²SCAN without spin–orbit coupling or phonons, as the bare bands' conductivity masses, averaged over each edge's carriers at 300 K", "program": "The DFT code and BoltzTraP2 26.3.1"}, "notes": ["A carrier's mass is the harmonic mean over directions.", "The distance to the next band is the least at one k-point, among the states within 0.1 eV of the edge.", "Spin–orbit coupling on its heavy atoms can change the masses markedly.", "Coordinates of k are in the reciprocal axes of the conventional cell.", "The remaining notes are on the crystal's structure and ground state.", "r²SCAN puts Cu's and Ag's filled d levels too high, so such a compound's gap is typically 1 to 2 eV too narrow, and can close."], "caution": "Some of these results are doubtful; see the notes after them.", "structure": {"cell": {"a": 5.641, "c": 9.128}, "sites": [["Ag", "2b", 0, 0, 0], ["Hg", "2c", "1/3", "2/3", 0.25], ["Al", "2d", "2/3", "1/3", 0.25], ["F", "12i", 0.0648, 0.4042, 0.6378]], "relaxed_in": "r²SCAN", "starting_structure": "a calculated one from the Alexandria database"}, "values": {"electron_mass_mₑ": 0.59, "electron_masses_by_direction_mₑ": {"in the ab plane": 0.54, "along c": 0.71}, "electron_density_of_states_mass_mₑ": 0.58, "effective_density_of_conduction_states_at_300_K_per_cm3": 1.1e+19, "conduction_bottom_at": "Γ", "distance_to_the_next_conduction_band_eV": 0.97, "hole_mass_mₑ": 8.2, "hole_masses_by_direction_mₑ": {"in the ab plane": 8.6, "along c": 7.4}, "hole_density_of_states_mass_mₑ": 25, "effective_density_of_valence_states_at_300_K_per_cm3": 3.2e+21, "valence_top_at": "near k = (0.49, −0.24, 0.49)", "distance_to_the_next_valence_band_eV": 0.0}, "ground_state": {"method": "r²SCAN", "program": "dft", "energy_above_hull_meV_per_atom": 50, "magnetic_order": "none"}, "notes_on_the_results": {"notes": ["The valence band comes within 0.02 eV of its top at Γ too.", "The gap of these bands, 1.37 eV, is well under HSE06's with spin–orbit coupling, 2.84, so their edges may be other states than the real ones, or have other shapes."], "on_the_method": {"known_error": "We have no test on bands as narrow as its holes', whose masses depend strongly on the functional, and whose real carriers often hop as small polarons."}}, "run_times": {"this_property": ["r²SCAN single point with band energies, 2 runs (18 atoms, 48 k-points): 9 s (bands at 40 k-points) and 12 s (bands at 1 k-point) on 4 vCPUs.", "r²SCAN single point with band energies, 4 runs (18 atoms, 48 k-points): from 8 s (bands at 245 k-points) to 14 s (bands at 320 k-points) on 16 vCPUs, summing to 42 s.", "BoltzTraP2, band interpolation and Boltzmann transport (18 atoms, 5 bands, 317 irreducible k-points): 7 s on 4 vCPUs (AMD EPYC).", "Together these used 13 vCPU-minutes."]}}